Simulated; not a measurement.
{"formula": "CsMn(SCN)3", "space_group": "P2_1/c", "property": "magnetic ordering temperature, exchange couplings and magnons", "method": {"name": "r²SCAN fit to collinear orders' energies, with a classical Monte Carlo", "program": "The DFT code and UppASD 6.0.2", "known_error": "On insulators in our tests, it came within a quarter of the measured ordering temperature for 8 of 17, and was mostly too high."}, "notes": ["The couplings are from the energies of collinear orders, with the relaxed crystal held. 12 runs were made, in cells of up to 88 atoms. The k-meshes have 6 to 12 points.", "The Curie–Weiss temperature is much rougher than an ordering temperature, and can have the wrong sign where couplings compete.", "A coupling's neighbours are the number of such pairs that an atom of its first site has, on average.", "With the same couplings, quantum spins S would have mean-field and Curie–Weiss temperatures (S + 1)/S times as large as these classical ones.", "For Cr, Mn, Fe and Ni, r²SCAN's couplings are about 1.2 to 2.2 times too strong (judging by Alaei et al., arXiv:2504.15764). Classical spins order too low, which partly hides that in the temperature.", "An element's sites are numbered as they come in the structure.", "The remaining notes are on the crystal's structure and ground state.", "r²SCAN can choose the wrong magnetic order, or give one to a crystal that really has none."], "caution": "Some of these results are doubtful; see the notes after them.", "values": {"neel_temperature_K": 35, "mean_field_temperature_K": 96, "curie_weiss_temperature_K": -92, "model_keeps_the_order": true, "magnon_bandwidth_meV": 11, "fastest_magnon_speed_km_per_s": 7.0, "mean_spins_with_what_they_induce_μB": {"Mn1": 5.0, "Mn2": 5.0}, "chief_couplings": [{"pair": "Mn1–Mn1", "distance_Å": 5.68, "neighbours": 2, "spins": "opposed", "J_meV": -7.1}, {"pair": "Mn2–Mn2", "distance_Å": 5.68, "neighbours": 2, "spins": "opposed", "J_meV": -10.6}, {"pair": "Mn1–Mn2", "distance_Å": 6.43, "neighbours": 2, "spins": "opposed", "J_meV": -3.1}]}, "structure": {"cell": {"a": 5.681, "b": 13.665, "c": 13.547, "beta": 109.08}, "sites": [["Cs", "4e", 0.071, 0.2206, 0.2148], ["Mn", "2a", 0, 0, 0], ["Mn", "2d", 0.5, 0, 0.5], ["C", "4e", 0.0369, 0.5961, 0.0758], ["C", "4e", 0.3236, 0.5494, 0.738], ["C", "4e", 0.4812, 0.6224, 0.4944], ["N", "4e", 0.1535, 0.0611, 0.426], ["N", "4e", 0.2093, 0.5028, 0.6654], ["N", "4e", 0.2783, 0.5911, 0.4738], ["S", "4e", 0.239, 0.1671, 0.9776], ["S", "4e", 0.2956, 0.6482, 0.0783], ["S", "4e", 0.4797, 0.6157, 0.8383]], "relaxed_in": "r²SCAN", "starting_structure": "a measured one from the Crystallography Open Database"}, "measured": ["The measured magnetic order is antiferromagnetic, in a noncoplanar pattern (quoted by Cliffe, Inorganic Chemistry, 2024).", "A real order can be non-collinear, or repeat over a longer distance than any of the few arrangements that are calculated."], "ground_state": {"method": "r²SCAN", "program": "dft", "energy_above_hull_meV_per_atom": 175, "magnetic_order": "antiferromagnetic"}, "notes_on_the_results": {"notes": ["They are fitted to E = −Σ J e·e over pairs of unit vectors, so a positive J favours parallel spins. There are 6 couplings, out to 8.2 Å, which take in those of longer bonds. Of the couplings, 3 are too small to tell from none, and taken as none. The fit misses the energies by 0.09 meV per spin, where those energies span 24 meV per spin.", "All of one atom's couplings add up to: Mn1 +20.4, Mn2 +27.4 meV. In such a sum each counts as positive where it favours this order. In the model, parallel spins lie 24 meV per spin above this order, with the structure held.", "In the model this order is stable against every small turn, so no spiral, canting or other order lies lower.", "In one direction its order has next to no stiffness, since its layers or chains are hardly coupled or since couplings cancel, and a lone layer or chain of such spins never quite orders. So the Monte Carlo's figure is only an estimate: the temperature at which the order spreads across the finite sample that was simulated, or across one of its layers. Whether and where the real crystal orders would depend on its anisotropy and on quantum fluctuations, which are left out.", "The magnons are from linear spin-wave theory without anisotropy. The long waves' speed in the slowest direction couldn't be settled.", "The remaining notes are on the crystal's structure and ground state.", "Without a U, the gap in r²SCAN of a compound with moments on an open d shell can be several times too narrow."]}, "run_times": {"this_property": ["r²SCAN single point, 12 runs (spin-polarised): from 18 s (44 atoms, 12 k-points) to 43 s (88 atoms, 6 k-points) on 16 vCPUs (AMD EPYC), summing to 5.7 min.", "UppASD, classical Heisenberg Monte Carlo temperature scan with the model's ground state and spin waves (8 spins and 16 couplings per cell, supercells of some thousands of spins): 44 s on 16 vCPUs (AMD EPYC).", "Together these used 1.7 vCPU-hours."]}}